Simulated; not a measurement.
{"step": "SiCl3N(C(CH3)(NCH3))(CH3)* → SiCl2N(C(CH3)(NCH3))(CH3)* + Cl*", "face": "IrSi(011)", "about": "Part of a network of reactions for the thermal atomic layer deposition of IrSi on itself. The slab was cut from the crystal at rev-vdW-DF2's lattice (a = 5.556, b = 3.295, c = 6.265 Å), and is 7.4 Å thick, with its lowest 50% of atoms held and Si outermost. In rev-vdW-DF2 it had the lowest surface energy, by only 1 to 3%, of 38 endings of 9 low-index faces that aren't polar, each in its smallest cell, at chemical potentials midway between those of the film's equilibria with its two neighbouring solids. In rev-vdW-DF2's tests of this slab with Cl, CO and an adatom, a finer k-mesh than the energies' moved an energy of adsorption by up to 0.03 eV (1.6%), and more held layers by 0.07 eV (4.1%), where the percentages are of those energies' mean size.", "method": "Plane-wave PAW DFT in our DFT code. rev-vdW-DF2 made the structures and vibrations, from starts that learned potentials proposed, and r²SCAN+rVV10, optB88-vdW and RPBE are single points on those structures. optB88-vdW is close kin to rev-vdW-DF2, so their agreement shows little, and RPBE has no dispersion, so it binds large fragments too weakly. A star marks what is adsorbed. Each fragment is alone in its cell on a clean face, where a film that grows is crowded and rough. Energies are electronic, with no zero-point energy unless they say so. The slab is Ir48Si48, with its lowest 48 atoms held, in a cell of 1.57 nm² by 27.5 Å, with a dipole correction. Its k-mesh is 2×2 shifted for structures and 2×2 shifted for energies, which are extrapolated from a Gaussian smearing of 0.2 eV. Each energy had a search for lower electronic states. rev-vdW-DF2's also tested for a magnet, and the other methods have spin only where it found one. Wavenumbers are with the slab held still, so by the reduced mass the stretch of a bond to one of its atoms is too low, by up to about half where that atom is much the lighter. Reactants and products are each at their lowest found, and apart, from runs that aren't among those timed here. For a metal complex that any cycle doses, a whole silane, H2, O2, O3 and N2O, that is only among the forms in which it lands from the gas. Free molecules and solids were relaxed in rev-vdW-DF2 too, in cells and meshes of their own, and each method has one cutoff for them and the slab. Atoms count as bonded within 1.22 times the sum of their covalent radii plus 0.1 Å, and hollows of different stacking aren't told apart.", "search": "The learned potential PET-MAD began 18 scans and 40 guesses with the bonds half made, and refined the lowest, which it also tried at 24 other places. Another learned potential climbed from 32 copies of the lowest tops. DFT tried 1 of the lowest paths, and a lower one may exist. Moves between sites and conformers are taken to be faster than the step. One calculator jumped between all these structures, which is the likely cause of any warning on its trajectory's energy.", "known_errors": ["Against 15 barriers of small molecules on Ru, Rh, Ir and NiAl, derived from measurements (three are those of functionals that match molecular beams, one of them RPBE), the mean absolute error was 0.41 eV (46% of the mean size) in rev-vdW-DF2, 0.50 (55%) in r²SCAN+rVV10, 0.35 (39%) in optB88-vdW and 0.16 (18%) in RPBE. On average rev-vdW-DF2 put the 7 from the gas 0.56 eV (77%) too low, the 5 splittings on the surface 0.29 eV (31%) too low and the 3 recombinations 0.28 eV (22%) too high. In rev-vdW-DF2, 29 differences between them of over 0.2 eV (0.87 on average) were 58% off, and 86% had the right sign. So rev-vdW-DF2 missed our pass mark (0.2 eV and 25%, with differences under 50% off and 85% right in sign). RPBE met it. Trends between faces are barely tested. No measured case had a halogen, a precursor or a large ligand, or was on Mo or a silicide.", "A random 162 steps were searched again on PET-MAD alone, about three times as hard and from another seed. In rev-vdW-DF2 its top was over 0.1 eV lower (about 14% of a typical barrier) in 24, and that much higher in 11. Only 10 of the lower ones were converged saddles that lead to the products, and those were at most 0.5 eV lower.", "As a test of the program alone, VASP made r²SCAN+rVV10 single points on the same structures for 1099 steps of smaller fragments without spin. Its barriers differed from our DFT code's by a mean 0.004 eV (0.6% of their mean size), and by at most 0.03."], "outcome": "The top is a saddle that was converged on DFT's forces, with a negative curvature along its mode. DFT relaxations from its two sides gave the structures before and after it. Those could stop at 0.05 eV/Å, so either may be a shelf and no true minimum. It's the highest point of a path of several stages, not all of which DFT followed. The reactants are still whole on both sides of this saddle, so it only changes how they're bound. ", "top_above_the_reactants_eV": {"rev-vdW-DF2": 0.43, "r²SCAN+rVV10": 0.54, "optB88-vdW": 0.42, "RPBE": 0.65, "range": "0.23 eV, 45% of their mean size (0.12 eV without RPBE)"}, "top_above_the_free_molecule_eV": {"rev-vdW-DF2": -0.95, "r²SCAN+rVV10": -1.16, "optB88-vdW": -1.09, "RPBE": 0.85, "range": "2.01 eV, 199% of their mean size (0.21 eV without RPBE)", "signs": "differ, but only by RPBE's"}, "reaction_energy_eV": {"rev-vdW-DF2": -2.03, "r²SCAN+rVV10": -2.21, "optB88-vdW": -1.93, "RPBE": -1.79, "range": "0.42 eV, 21% of their mean size (0.28 eV without RPBE)", "signs": "agree"}, "rates": {"about": "By transition-state theory, at kT/h over the highest in free energy of the top and the two sides, with no tunnelling, diffusion or count of equivalent paths. Where two fragments meet, a constant is per site, and is to be multiplied by both coverages. The adsorbate's atoms vibrate harmonically on a rigid slab, with imaginary modes and those under 50 cm⁻¹ raised to that, which understates the entropy of what is loosely bound.", "°C": [200, 300, 400], "forward": {"rev-vdW-DF2_zero_point_change_to_the_top_eV": -0.05, "rev-vdW-DF2_prefactor_over_the_top_at_300_°C_per_s": "2.7e+12", "log10_rate_constant_per_s": {"rev-vdW-DF2": [8.3, 9.1, 9.6], "r²SCAN+rVV10": [7.1, 8.1, 8.7], "optB88-vdW": [8.5, 9.2, 9.7], "RPBE": [5.9, 7.1, 7.9], "range": [2.6, 2.1, 1.8], "range_without_RPBE": [1.4, 1.1, 1.0]}}, "backward": {"rev-vdW-DF2_zero_point_change_to_the_top_eV": -0.03, "rev-vdW-DF2_prefactor_over_the_top_at_300_°C_per_s": "1.4e+12", "log10_rate_constant_per_s": {"rev-vdW-DF2": [-13.7, -9.2, -6.0], "r²SCAN+rVV10": [-16.9, -11.8, -8.3], "optB88-vdW": [-12.6, -8.3, -5.2], "RPBE": [-13.6, -9.1, -6.0], "range": [4.3, 3.5, 3.1], "range_without_RPBE": [4.3, 3.5, 3.1]}}, "from_the_gas": {"about": "Of an ideal gas that is trapped at every collision, and then either leaves or takes this step, on 15 sites a nm².", "collisions_per_site_and_s_at_10_Pa": [5400.0, 5000.0, 4600.0], "log10_chance_per_collision": {"rev-vdW-DF2": [0.0, 0.0, -0.4], "r²SCAN+rVV10": [0.0, 0.0, 0.0], "optB88-vdW": [0.0, 0.0, -0.1], "RPBE": [-16.6, -14.9, -13.6], "range": [16.6, 14.9, 13.6], "range_without_RPBE": [0.0, 0.0, 0.4]}}}, "in_rev-vdW-DF2": {"apart": {"SiCl3N(C(CH3)(NCH3))(CH3)*": "N to 1 Si", "SiCl2N(C(CH3)(NCH3))(CH3)*": "N to 1 Si; Si to 1 Ir", "Cl*": "Cl to 1 Si"}, "along_the_path": {"before": {"eV_against_the_top_on_the_structures_mesh": -0.4, "parting_Si16–Cl19_Å": 2.05, "bonded": "N to 1 Si"}, "top": {"eV_against_the_top_on_the_structures_mesh": 0.0, "parting_Si16–Cl19_Å": 2.12, "bonded": "N to 1 Si; Si to 1 Si"}, "after": {"eV_against_the_top_on_the_structures_mesh": -0.04, "parting_Si16–Cl19_Å": 2.15, "bonded": "N to 1 Si; Si to 1 Si"}}, "at_the_top": {"bonds_to_the_slab_Å": {"N5–Si(s)": [1.86], "Si16–Si(s)": [2.82]}, "own_bonds_Å": {"C1–N5": 1.48, "N5–C6": 1.35, "C6–C7": 1.49, "C6–N11": 1.33, "N11–C12": 1.47, "N11–Si16": 1.83, "Si16–Cl17": 2.09, "Si16–Cl18": 2.08, "Si16–Cl19": 2.12}, "bader_charge_e": -0.36, "bader_charges_e": {"C1": 0.3, "N5": -1.36, "C6": 1.01, "C7": 0.0, "N11": -1.42, "C12": 0.28, "Si16": 2.61, "Cl17": -0.72, "Cl18": -0.72, "Cl19": -0.73}, "work_function_eV": {"clean": 4.95, "with_it": 4.67}, "largest_move_of_a_slab_atom_Å": 0.2, "wavenumbers_cm-1": "78i 21 47 57 61 72 80 102 131 142 163 167 195 215 230 239 260 297 299 348 376 404 421 485 490 550 588 655 847 941 1001 1037 1053 1075 1089 1124 1164 1334 1357 1364 1392 1405 1412 1419 1421 1433 1442 1499 2812 2906 2908 2967 2974 3002 3012 3052 3076", "structure_Å": "C1 0.00 0.00 2.38; H2 -0.36 -0.95 1.95; H3 -0.66 0.80 2.01; H4 -0.07 -0.07 3.47; N5 1.41 0.18 1.98; C6 2.12 1.11 2.66; C7 1.43 2.30 3.25; H8 1.03 2.92 2.43; H9 0.58 1.97 3.86; H10 2.09 2.89 3.89; N11 3.45 0.99 2.75; C12 4.10 -0.32 2.57; H13 4.65 -0.38 1.61; H14 4.83 -0.45 3.39; H15 3.34 -1.11 2.59; Si16 4.63 2.37 2.99; Cl17 4.11 4.39 2.92; Cl18 6.61 1.84 2.63; Cl19 4.67 2.20 5.11; Si(s) 1.77 -0.12 0.18; Si(s) 4.32 2.45 0.19"}}, "notes": ["SiCl3N(C(CH3)(NCH3))(CH3)* is taken as it lands from the gas, with no full bond from its Si to the slab. A form with one may be much lower, and may be the one in which it lands on another face.", "In RPBE the reactant lies above the free molecule at this structure, so that method's rates here mean little."], "run_times": ["a search for a fragment's poses with the learned potential PET-MAD (115 atoms): 1,827 s on 16 vCPUs (Intel Xeon).", "a search for a step's saddles with the learned potential PET-MAD (115 atoms): 1,162 s on 16 vCPUs (AMD EPYC).", "rev-vdW-DF2 search for a saddle and its ends in our DFT code, with the learned potential PET-MAD choosing the steps (115 atoms): 3,589 s on 16 vCPUs (AMD EPYC).", "rev-vdW-DF2 relaxation of a slab in our DFT code (96 atoms): 55 s on 16 vCPUs (AMD EPYC).", "rev-vdW-DF2 single point on a slab in our DFT code, with a search for lower electronic states, 3 runs (96 to 115 atoms): 26 to 316 s each on 16 vCPUs (AMD EPYC).", "r²SCAN+rVV10 single point on a slab in our DFT code, with a search for lower electronic states, 2 runs (96 to 115 atoms): 161 to 272 s each on 16 vCPUs (AMD EPYC, Intel Xeon).", "optB88-vdW single point on a slab in our DFT code, with a search for lower electronic states, 2 runs (96 to 115 atoms): 31 to 69 s each on 16 vCPUs (AMD EPYC, Intel Xeon).", "RPBE single point on a slab in our DFT code, with a search for lower electronic states, 2 runs (96 to 115 atoms): 26 to 62 s each on 16 vCPUs (AMD EPYC, Intel Xeon).", "searches for saddles and their ends with a learned potential, and not DFT (115 atoms): 16 s on one shared H100.", "rev-vdW-DF2 force constants of an adsorbate by finite differences in our DFT code, 4 runs (115 atoms): 524 to 3,899 s each on 16 vCPUs (AMD EPYC, Intel Xeon)."]}